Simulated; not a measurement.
{"formula": "BaAg2Bi2", "space_group": "P2_1/m", "property": "electric field gradients and quadrupole couplings", "method": {"name": "r²SCAN+rVV10", "program": "dft", "known_error": "In our tests on 74 crystals, 83 quadrupole couplings of various elements lay typically 10% from the measured ones, and within 25% four times in five, though small ones can be far off."}, "notes": ["The gradients are for atoms at rest. Vzz is the tensor's principal value of largest size. A coupling is the size of eQVzz/h, for the isotope's tabulated quadrupole moment Q (Stone, IAEA, INDC(NDS)-0833, 2021, and for Bi arXiv:2503.19488). A site's number counts its element's sites in the structure's order. The gradients are calculated with harder PAW data than usual, which can change the gradients at elements other than Bi by about a tenth.", "Spin–orbit coupling is left out, which can move the gradients at and beside Bi. In our tests it moved some heavy elements' by next to nothing, and Bi's in Bi₂Se₃ by over half."], "caution": "Some of these results are doubtful; see the notes after them.", "structure": {"cell": {"a": 4.934, "b": 4.851, "c": 12.009, "beta": 90.77}, "sites": [["Ba", "2e", 0.2362, 0.25, 0.239], ["Ag", "2e", 0.2496, 0.25, 0.6387], ["Ag", "2e", 0.8059, 0.25, 1.0005], ["Bi", "2e", 0.2943, 0.25, 0.8705], ["Bi", "2e", 0.7476, 0.25, 0.5008]], "relaxed_in": "r²SCAN+rVV10", "starting_structure": "a calculated one from the Open Quantum Materials Database"}, "values": {"sites": {"Ba": {"Vzz_1e21_V_per_m2": 2.27, "asymmetry": 0.23, "isotope": "137Ba", "quadrupole_coupling_size_MHz": 12.9, "highest_NQR_line_MHz": 6.53}, "Ag1": {"Vzz_1e21_V_per_m2": -5.62, "asymmetry": 0.1}, "Ag2": {"Vzz_1e21_V_per_m2": 2.2, "asymmetry": 0.61}, "Bi1": {"Vzz_1e21_V_per_m2": -10.5, "asymmetry": 0.76, "Vzz_axis": "at 80° to its shortest bond (to Ag)", "isotope": "209Bi", "quadrupole_coupling_size_MHz": 107, "highest_NQR_line_MHz": 16.9}, "Bi2": {"Vzz_1e21_V_per_m2": -60.9, "asymmetry": 0.06, "Vzz_axis": "along c", "isotope": "209Bi", "quadrupole_coupling_size_MHz": 621, "highest_NQR_line_MHz": 103}}}, "ground_state": {"method": "r²SCAN+rVV10", "program": "dft", "energy_above_hull_meV_per_atom": 17, "magnetic_order": "none"}, "notes_on_the_results": {"notes": ["By Löwdin's projections, Bi1's p orbital along the axis of Vzz holds 1.33 electrons, and the two across it 1.30 each on average; Bi2's p orbital along the axis of Vzz holds 1.39 electrons, and the two across it 1.06 each on average. These counts move charge from anions to cations, so they compare only between sites with like neighbours, and to about 0.03 electron. In our tests such counts followed large changes of a gradient, but not always those of about 10%.", "At Ba, Ag1 and Ag2, a coarser mesh of k-points may change the gradient by up to a quarter, or by 0.04 × 10²¹ V/m² where it is small."]}, "run_times": {"this_property": ["r²SCAN+rVV10 single point with electric field gradients, 2 runs (10 atoms, 800 eV cutoff): 81 s (648 k-points) and 2.8 min (1,430 k-points) on 16 vCPUs (AMD EPYC).", "r²SCAN+rVV10 single point (10 atoms, 294 k-points): 21 s on 16 vCPUs (AMD EPYC).", "Together these used 73 vCPU-minutes."]}}